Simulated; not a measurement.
{"property": "adsorption energy", "adsorbate": "HF", "adsorbate_name": "hydrogen fluoride", "adsorbate_formula": "HF", "surface": "bare tetragonal SrTiO₃(001), SrO-ended", "series": ["Adsorption of the hydrides of C, N, O and F on bare tetragonal SrTiO₃(001), SrO-ended, changing the element", "Adsorption of the hydrogen halides on bare tetragonal SrTiO₃(001), SrO-ended, changing the halogen", "Adsorption of HF on bare TiO₂ and SrTiO₃, changing the form and face"], "definition": "The energy of the slab with one adsorbate, less those of the relaxed clean slab and the free adsorbate, so that a negative one means binding. It has no zero-point, thermal or spin–orbit term.", "method": "Plane-wave PAW DFT, with a dipole correction and Gaussian smearing of 0.01 eV, extrapolated to none. r²SCAN+rVV10 relaxed the slabs at a cutoff of 570 eV with a shifted 2×2 mesh. rev-vdW-DF2, RPBE-D3, HSE06-D3 and ωB97M-V are self-consistent single points on those structures, at 510 eV (570 for ωB97M-V). D3 is the dftd3 library's, with zero damping for RPBE and Becke–Johnson damping for HSE06. The free adsorbate is in a box, at Γ. The DFT code's cutoffs are the middle of a smooth edge, and its single points have its search for lower electronic states. The slab's runs have no spin, and that with the adsorbate was tested for a magnetic state.", "slab": "The slab was cut from the bulk crystal, with 5 planes, of which the lowest 2 are held. Its back is bare and relaxed. Its cell has 24 Sr, 56 O and 16 Ti, and one adsorbate on one side, which is 0.83 per nm².", "search": "The learned potential PET-MAD with D3 proposed poses from 80 starts and 24 further moves, and a second search proposed other sites for a product. DFT took a few steps in 15 trials, and went on to relax 7. The search was for the whole molecule, and didn't look for its reactions, whose products may lie much lower. Starts were put in contact, so a barrier may lie between the gas and a structure here.", "known_errors": "Against 25 measured energies of small molecules on bare MgO, TiO₂ and ZnO, r²SCAN+rVV10 passed our check. It missed them by 0.12 eV on average (20% of their mean), always binding too strongly, and changes between like cases by 0.08 eV (23%). The other methods' errors in the energies were 9% in rev-vdW-DF2, 17% in RPBE-D3, 24% in HSE06-D3 and 19% in ωB97M-V. None of those adsorbates split or took the slab's atoms, so this case counts as unchecked. In 76 adsorptions of molecules on silicon and, less often, its oxide and nitride, mostly weak ones, the mean differences from our values corrected to CCSD(T) were 8% (0.05 eV) for r²SCAN+rVV10, 10% for rev-vdW-DF2, 12% for ωB97M-V, 15% for RPBE-D3 and 17% for HSE06-D3. In 70 random cases, two searches that were at least as thorough as this one differed by over 0.05 eV in five (by up to 1.2 eV, or about 50%), and in a sixth only one of them found a minimum with the molecule whole. So a lower structure is missed in a few per cent or more. In 25 cases, 1.3 to 2 times the area moved the energy by 0.02 eV on average (1%), and 0.19 at most. In 27 cases on nine crystalline faces, a slab half as thick again moved it by 0.01 eV on average (1%) and 0.08 at most, but on rutile TiO₂(110) the thickness moved it by up to 0.3 eV (12%).", "notes": ["This slab is the plain cut of the crystal's low-temperature form, and leaves out any reconstruction of the real face."], "outcome": "No start stayed whole when DFT relaxed it, even one that began with no bond to the surface, so there is no value for the whole adsorbate. The rest is for the lowest product of those starts or of the same at other sites, which needn't be the lowest that there is.", "energy_of_that_product_eV": {"r²SCAN+rVV10": -2.32, "rev-vdW-DF2": -2.16, "RPBE-D3": -2.2, "HSE06-D3": -2.27, "ωB97M-V": -2.28}, "agreement": "The 5 functionals agree on the sign. They span 0.16 eV, or 7% of r²SCAN+rVV10's value.", "in_r²SCAN+rVV10": {"geometry": {"about": "A bond here is a distance within 0.4 Å of the sum of two covalent radii, or 0.3 Å with H.", "binding": "It is split into F (bonded to the surface's Sr) and H (bonded to the surface's O). Within the adsorbate 1 F–H bond opened.", "bonds_to_the_surface": {"adsorbate F to surface Sr (which had bonds to 8 O)": {"ang": [2.47, 2.47], "bond_index_ICOBI": [0.11, 0.11]}, "adsorbate H to surface O (which had bonds to 4 Sr and 1 Ti)": {"ang": [0.98], "bond_index_ICOBI": [0.72]}}, "hydrogen_bonds_ang": [{"surface O–H···F": 1.59}], "height_of_its_lowest_F_over_the_outermost_O_and_Sr_ang": 1.54, "largest_move_in_the_slab_but_for_H_ang": {"O": 0.5}, "shortest_distance_to_its_periodic_images_ang": 10.05}, "rVV10's_term_within_the_whole_eV": -0.06, "bader_charges_e": {"net_on_the_adsorbate's_atoms": -0.24, "at_its_closest_bonds_before_and_after": {"adsorbate F": [-0.72, -0.86], "surface Sr (which had bonds to 8 O)": [1.61, 1.64], "adsorbate H": [0.72, 0.61], "surface O (which had bonds to 4 Sr and 1 Ti)": [-1.39, -1.41]}}, "dipole_of_the_free_adsorbate_debye": 1.79, "shift_of_the_vacuum_level_on_adsorption_eV": 0.56, "structure": {"about": "In Å, from the slab's nearest atom, with z along the outward normal.", "cell_ang": [[11.005, 0.0, 0.0], [0.0, 11.005, 0.0], [0.0, 0.0, 25.0]], "adsorbate": ["F -1.54 -1.55 1.30", "H -0.51 -0.52 0.66"], "nearest_atoms_of_the_slab": ["O 0.00 0.00 0.00", "Sr -3.12 -0.41 -0.22", "Sr -0.40 -3.15 -0.21", "Ti -0.32 -0.31 -2.20", "O -3.28 -3.27 -0.23", "O -1.62 -1.74 -1.90", "Sr 2.48 -0.29 -0.35", "Sr -0.28 2.48 -0.35", "O -1.76 0.96 -2.03", "O 1.10 -1.61 -2.07", "O 0.97 1.12 -2.17"]}}, "orbital_levels_from_the_vacuum_eV": {"about": "A thin slab's edges differ from a thick crystal's, and may be those of either face. An empty level within 1.2 eV of the vacuum is left out.", "r²SCAN+rVV10": {"clean_slab_over_the_whole_zone": {"highest_filled": -4.12, "lowest_empty": -1.72}, "free_adsorbate": {"highest_filled": -10.07}, "clean_slab_on_the_mesh": {"highest_filled": -4.13, "lowest_empty": -1.39}, "with_the_adsorbate_on_the_mesh": {"highest_filled": -4.66, "lowest_empty": -1.93, "shares_of_those_on_the_adsorbate": [0.0, 0.0]}}, "HSE06": {"clean_slab_over_the_whole_zone": {"highest_filled": -4.76, "lowest_empty": -1.23}, "free_adsorbate": {"highest_filled": -11.42}, "with_the_adsorbate_on_the_mesh": {"highest_filled": -5.32, "lowest_empty": -1.45, "shares_of_those_on_the_adsorbate": [0.0, 0.0]}}}, "runs_below": "They are those on the slab with its adsorbate, and any that ran out of memory. The references' had like inputs, and are left out with their warnings. The first steps were stopped after six on purpose, which the DFT code can call a failure.", "run_times": ["search for poses with the learned potential PET-MAD-S 1.6.0 and D3 (98 atoms): 755 s on 16 vCPUs (AMD EPYC).", "r²SCAN+rVV10 first steps from several poses in the DFT code, 5 runs (98 atoms): 220 to 902 s each on 8 vCPUs (AMD EPYC, Intel Xeon).", "r²SCAN+rVV10 relaxation, 7 runs (98 atoms): 229 to 688 s each on 8 vCPUs (AMD EPYC).", "relaxations with a learned potential, and not DFT (98 atoms): 28 s on one shared H100.", "r²SCAN+rVV10 single point (98 atoms): 384 s on 16 vCPUs (AMD EPYC).", "rev-vdW-DF2 and RPBE single points (98 atoms): 120 s on 8 vCPUs (Intel Xeon).", "HSE06 single point (98 atoms): 36 s on one H200.", "ωB97M-V single point (98 atoms): 65 s on one H200."]}